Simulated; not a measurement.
{"formula": "MgMnCu4In2", "space_group": "P4/mmm", "property": "orbital make-up of the electronic states", "method": {"name": "r²SCAN, with Löwdin's projections of the states", "program": "our DFT code", "known_error": "In our tests on 61 crystals, our DFT code and VASP agreed within 0.05 eV on a centre and 1 point on a share nine times in ten, but another choice of orbitals often changes a share by 10 to 60% of itself, and typically moves a centre by 0.1 eV, or by 0.3 for an early metal's d and 0.7 for a metal's p."}, "notes": ["Our DFT code projects the states on free atoms' orbitals, made orthogonal by Löwdin's method, and our own script averages over energy, so counts and shares are approximate.", "A shell's centre is the mean energy of the middle 80% of its filled states, over all its element's atoms, and its marks are the means around their 10% and 90% points. Its count includes its share of the bonds, so a formally empty shell has one too.", "Energies are from the Fermi level, and states are counted down to −12 eV, or −17 for In 5s and In 5p. A shell may have gaps between its marks, so its centre is a mean and needn't be a level. Weight in a distant band can pull a mark far out, and the centre too.", "Densities of states are of both spins, and are converged to about 5%, except beside narrow peaks and in dips. Those at the Fermi level are averaged over about 0.1 eV, so beside a steep edge they take in its tail.", "The rest of the states lies in shells that aren't named, such as most elements' outer s, or in no orbital, as between the atoms. Most metals' empty p shells aren't projected on, so their neighbours' counts and shares take in part of that weight.", "These states are calculated without spin–orbit coupling, which would split In 5p.", "The remaining notes are on the crystal's structure and ground state.", "r²SCAN can give a metal moments that are too large, or that the real one lacks, and can choose the wrong order."], "values": {"filled_shells": {"Mn 3d": {"electrons_per_atom": 5.6, "centre_eV": -3.34, "lower_mark_eV": -4.8, "upper_mark_eV": -1.5}, "Cu 3d": {"electrons_per_atom": 9.8, "centre_eV": -3.46, "lower_mark_eV": -4.3, "upper_mark_eV": -2.6}, "In 5s": {"electrons_per_atom": 1.4, "centre_eV": -6.57, "lower_mark_eV": -9.0, "upper_mark_eV": -1.8}, "In 5p": {"electrons_per_atom": 3.2, "centre_eV": -3.4, "lower_mark_eV": -6.5, "upper_mark_eV": -0.7}}, "states_at_the_fermi_level_per_eV_per_atom": 0.25, "mean_states_per_eV_per_atom_in_ranges_from_the_fermi_level": {"−1.5 to 0 eV": 0.33, "−0.3 to 0 eV": 0.28, "0 to 0.3 eV": 0.25, "0 to 1.5 eV": 0.3}, "shares_at_the_fermi_level_percent": {"In 5p": 37, "Mn 3d": 19, "Cu 3d": 13, "In 5s": 5, "the rest": 27}, "states_at_the_fermi_level_per_eV_per_atom_of_its_element": {"Mn 3d": 0.39, "Cu 3d": 0.065, "In 5s": 0.048, "In 5p": 0.37}}, "structure": {"cell": {"a": 4.434, "c": 6.181}, "sites": [["Mg", "1a", 0, 0, 0], ["Mn", "1d", 0.5, 0.5, 0.5], ["Cu", "4i", 0, 0.5, 0.2601], ["In", "1b", 0, 0, 0.5], ["In", "1c", 0.5, 0.5, 0]], "relaxed_in": "r²SCAN", "starting_structure": "a calculated one from the Open Quantum Materials Database"}, "ground_state": {"method": "r²SCAN", "program": "our DFT code", "energy_above_hull_meV_per_atom": 46, "magnetic_order": "ferromagnetic"}, "notes_on_the_results": {"notes": ["Within 1.5 eV of the Fermi level the density of states, per eV and atom and averaged over about 0.1 eV, is highest (0.60) at the upper end of that range. Within 1.5 eV of the Fermi level it is lowest (0.23) at +0.10 eV."]}, "run_times": {"this_property": ["Our DFT code, r²SCAN single point with density of states (8 atoms, 384 k-points, 2,475-point k-mesh for the density of states, spin-polarised): 45 s on 16 vCPUs (Intel Xeon)."]}}